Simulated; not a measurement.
{"formula": "La3N", "space_group": "P6_3/mcm", "property": "relaxed structure and formation energy", "method": {"name": "r²SCAN+rVV10", "program": "dft", "known_error": "On crystals of molecules or chains in our tests, it missed measured formation enthalpies by 0.07 eV per atom and volumes by 3% on average. Its competing phases and elements may have used any of our builds. Put on one zero, their energies agreed within 0.13 meV per atom in nine of ten, but about one magnetic run in fifty ended in another state."}, "notes": ["A learned potential took the relaxation's first steps, and DFT finished it. No distortion of lower symmetry was looked for, except any that an order of spins or orbitals brings, so the crystal may be unstable against one.", "The hull is built from a list of measured and predicted phases of these elements, in the same method. Most of those were relaxed by a learned potential and then loosely by DFT, which in a few left the potential's cell as it was.", "The states at the Fermi level are averaged over about 0.1 eV.", "The formation energy is relative to double hcp La and N₂ molecules.", "Our list of phases has no other structure of this formula, so none was compared.", "r²SCAN+rVV10 can give a metal moments that are too large, or that the real one lacks, and can choose the wrong order."], "caution": "Some of these results are doubtful; see the notes after them.", "values": {"formation_energy_eV_per_atom": -0.734, "energy_above_hull_meV_per_atom": 75, "cohesive_energy_eV_per_atom": 5.11, "band_gap_eV": 0.0, "states_at_fermi_level_per_eV_per_atom": 0.71, "unenhanced_sommerfeld_coefficient_mJ_per_K2_per_mol_of_atoms": 1.66, "density_g_per_cm3": 5.98, "volume_Å3_per_atom": 29.89, "magnetic_order": "ferromagnetic", "kind_of_order_is_decided_in_this_method": false, "net_moment_μB_per_formula_unit": 1.91, "dimensions_of_bonding": 1, "is_polar": false, "nearest_neighbours_Å": {"La–N": 2.55}, "neighbours": {"La": "2 N at 2.55 Å (74° apart) and 6 La (2 at 3.53 and 4 at 3.69 Å)", "N": "6 La at 2.55 Å [NLa₆ octahedron]"}, "lowest_mixture_of_other_formulas": [{"formula": "La4N3", "space_group": "R-3m", "share_of_atoms": 0.583, "formation_energy_eV_per_atom": -1.388, "structure_is_from": "OQMD"}, {"formula": "La", "share_of_atoms": 0.417}], "energy_above_that_mixture_meV_per_atom": 75}, "structure": {"cell": {"a": 6.7, "c": 6.149}, "sites": [["La", "6g", 0.3043, 0, 0.25], ["N", "2b", 0, 0, 0]], "relaxed_in": "r²SCAN+rVV10", "before_relaxation": {"source": "a calculated one from the Alexandria database", "space_group": "P6_3/mcm", "cell": {"a": 6.693, "c": 6.076}, "sites": [["La", "6g", 0.3046, 0, 0.25], ["N", "2b", 0, 0, 0]]}}, "notes_on_the_results": {"notes": ["A rougher run with slight opposed spins ended close enough in energy to parallel spins that those may not be the lowest, so the kind of order isn't decided.", "The strongest bonds, judged by their lengths, form chains, and the shortest contact between those is La–La at 4.04 Å."]}, "run_times": {"relaxation_and_ground_state": ["The learned potential PET-MAD, first guess at the structure, which DFT may not use (8 atoms): 10 s on 4 vCPUs (Intel Xeon).", "r²SCAN+rVV10 single point, 8 runs (8 atoms): from 11 s (252 k-points, light settings) to 1.7 min (252 k-points, spin-polarised, light settings) on 4 vCPUs (Intel Xeon), summing to 5.7 min.", "r²SCAN+rVV10 single point, 10 runs (spin-polarised): from 14 s (16 atoms, 126 k-points, light settings) to 77 s (32 atoms, 84 k-points, light settings) on 16 vCPUs, summing to 5.8 min.", "r²SCAN+rVV10 relaxation, 2 runs (8 atoms, 6×6×6 k-mesh, 5 steps): 9 s and 11 s (spin-polarised) on 16 vCPUs.", "r²SCAN+rVV10 single point with band energies (8 atoms, 8×8×8 k-mesh, bands at 102 k-points, spin-polarised): 23 s on 16 vCPUs (Intel Xeon).", "Together these used 2.1 vCPU-hours."]}}